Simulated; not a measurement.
{"formula": "Fe3Pt", "space_group": "I4/mmm", "property": "plasma frequency and Fermi velocity", "method": {"name": "r²SCAN", "program": "The DFT code and BoltzTraP2 26.3.1", "known_error": "In our tests on 28 metals, its plasma frequencies missed the measured ones by 13% in the median and were mostly too high, most of all in the magnets Fe and FeSn, at 1.7 and 2.6 times the measured."}, "notes": ["BoltzTraP2 interpolated the bands from 330 irreducible k-points. The sums over the Fermi surface are at 300 K, without spin–orbit coupling. The plasma frequency is Drude's, unscreened. All electrons are taken to have one mean free path λ, which isn't calculated. Correlations that make electrons heavier are left out.", "These are the figures of the magnetic order that is given, and can change much with that order.", "The remaining notes are on the crystal's structure and ground state.", "r²SCAN puts the magnetic metals Cr, Fe and Co too low in energy beside many of their compounds, so one that has been made can seem unstable, most of all where that element is among its competing phases.", "r²SCAN can give a metal moments that are too large, or that the real one lacks, and can choose the wrong order."], "caution": "The crystal's structure or ground state is in some doubt; see the notes after the results.", "structure": {"cell": {"a": 3.618, "c": 8.023}, "sites": [["Fe", "2a", 0, 0, 0], ["Fe", "4d", 0, 0.5, 0.25], ["Pt", "2b", 0, 0, 0.5]], "relaxed_in": "r²SCAN", "starting_structure": "a calculated one from the Open Quantum Materials Database"}, "values": {"plasma_frequency_eV": 6.19, "rms_fermi_velocity_1e5_m_per_s": 6.16, "resistivity_times_mean_free_path_1e-16_ohm_m2": 9.64, "lowest_plasma_frequency_eV": 6.13, "highest_plasma_frequency_eV": 6.22, "resistivity_times_mean_free_path_along_best_axis_1e-16_ohm_m2": 9.54, "resistivity_times_mean_free_path_along_worst_axis_1e-16_ohm_m2": 9.86, "spin_polarisation_of_current_percent": 53}, "ground_state": {"method": "r²SCAN", "program": "dft", "energy_above_hull_meV_per_atom": 49, "magnetic_order": "ferromagnetic"}, "notes_on_the_results": {"notes": ["The plasma frequency is 6.22 eV in the ab plane and 6.13 along c, with a root mean square of 6.19.", "The resistivity times λ is 9.54 × 10⁻¹⁶ Ω m² in the ab plane and 9.86 along c, with a harmonic mean of 9.64.", "The mean plasma frequency is 5.42 eV for the majority spin and 2.99 eV for the minority spin, which add in squares. In these sums the two spins have 0.13 and 0.37 states per eV and atom, with root-mean-square velocities of 10.6 and 3.46 × 10⁵ m/s. With one relaxation time, the current's spin polarisation is 53%, in favour of the majority spin.", "The remaining notes are on the crystal's structure and ground state.", "The crystal lies 49 meV per atom above another structure of this formula, one from Alexandria in space group Pm-3n."]}, "run_times": {"this_property": ["r²SCAN single point with band energies, 3 runs (4 atoms, 3,888 k-points, spin-polarised): from 7 s (bands at 153 k-points) to 11 s (bands at 320 k-points) on 16 vCPUs (AMD EPYC), summing to 26 s.", "BoltzTraP2, band interpolation and Boltzmann transport, 2 runs (4 atoms, 8 bands): 17 s (153 irreducible k-points) and 18 s (330 irreducible k-points) on 4 vCPUs (AMD EPYC).", "Together these used 9.3 vCPU-minutes."]}}